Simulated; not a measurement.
{"formula": "IrV3O9", "space_group": "C2/c", "property": "point defect", "of": {"defect": "W on V's site", "site": ["V", "8f", 0.1221, 0.1002, 0.1814]}, "method": {"name": "HSE06 supercell at one k-point, with the atoms held where r²SCAN left them after a search in PBEsol, and corrected for its size", "program": "VASP 6.6.1, with our DFT code for the band gap and the permittivities, and pydefect 0.10.1 for the correction"}, "notes": ["Charges from +1 to −1 were calculated, in a supercell of 78 atoms whose images lie 10.1 Å apart. There, at one mean-value k-point, away from Γ, VASP relaxed eleven defect structures with PBEsol, and then, with r²SCAN, the best at each charge that the defect held. A relaxation stops, often at its first step in the second functional, once it is predicted to gain under 4 meV more in the first or 8 meV in the second, and that gain is counted. One that runs out of steps may have up to 50 meV left. The size correction (after Kumagai and Oba) uses a static permittivity of 10.7 to 13.1 by axis. Of two sites it is on the one that is lowest at a charge of +1, by 0.02 eV in PBEsol. Its other charges were started only there, and on another site its levels may differ.", "Only the nearest neighbours are listed, so longer bonds may be left out.", "Spin–orbit coupling is left out, though it is strong in the 5d shell of W, so any level or spin that involves that shell is less sure."], "caution": "Some of these results are doubtful; see the notes after them.", "structure": {"cell": {"a": 14.072, "b": 6.981, "c": 10.053, "beta": 126}, "sites": [["Ir", "4c", 0.25, 0.25, 0], ["V", "4e", 0, 0.4746, 0.25], ["V", "8f", 0.1221, 0.1002, 0.1814], ["O", "4a", 0, 0, 0], ["O", "8f", 0.0732, 0.327, 0.1953], ["O", "8f", 0.1026, 0.3922, 0.9095], ["O", "8f", 0.1619, 0.0392, 0.8418], ["O", "8f", 0.2314, 0.1254, 0.1613]], "relaxed_in": "r²SCAN", "starting_structure": "a calculated one from the Alexandria database"}, "values": {"host_band_gap_eV": 1.67, "stable_charges": [1, 0], "further_charges_may_be_stable": true, "transition_levels": [{"charges": "+1/0", "above_valence_band_eV": 0.87, "below_conduction_band_eV": 0.8}]}, "ground_state": {"method": "r²SCAN", "program": "our DFT code", "energy_above_hull_meV_per_atom": 4, "magnetic_order": "none"}, "notes_on_the_results": {"notes": ["VASP then ran HSE06 on three of the defect's structures and on the perfect cell, with the atoms held. Those are the states that were stable in r²SCAN or might become so, with any other spin that lay lowest in PBEsol but that neither of the two could hold, and the hybrid hasn't tested any other charge. The valence-band top is the perfect cell's highest level, moved by r²SCAN's step from its k-point to the true top, and the gap of 1.7 eV is HSE06's by our DFT code. These values leave out spin–orbit coupling, which narrows the ground state's gap by 0.07 eV.", "As the Fermi level rises through the gap, the defect's charge goes from +1 to 0. (+1/0) lies 0.87 eV above the valence-band top and 0.80 eV below the conduction-band bottom. No negative state was found to be stable in the gap (but no starting structure put a second electron into the first one's distortion).", "Counting from the valence-band top, the study from r²SCAN's energies, in the same gap, has (+1/0) at 1.27 eV. That study's energy at a charge of 0 isn't plain r²SCAN's, whose self-interaction tends to spread a carrier. The trapped electron's energy is taken from its orbital, as calculated in the same structure without that carrier.", "At a charge of +1, it has 4 O at 1.76 to 1.81 Å, where V had 4 O at 1.67 to 1.77 Å. At a charge of 0, with one unpaired electron and 69% of the atoms' spin on one V, it has 4 O at 1.76 to 1.81 Å, where V had 4 O at 1.67 to 1.77 Å.", "At a charge of 0, HSE06 leaves a force of 1.9 eV/Å, net of any in the perfect cell, on an atom, so that state might gain up to some tenths of an eV by relaxing. With self-interaction taken out, the study in r²SCAN traps an electron 0.40 eV from the conduction-band bottom, at a charge of 0. Methods can differ by half an eV or more on such a carrier, even on one structure.", "Where W has a partly filled d or f shell, its levels are less sure, since its structures and spins come from semilocal functionals, and a hybrid too can misplace such a shell. At a charge of −1 the extra electrons spread widely from each of the search's usual starting structures that settled in PBEsol, whose conduction band lies too low. So four distorted starting structures were relaxed again at a k-point where that band lies 0.07 eV higher. None gave a settled structure with those electrons localised in the gap. A DX centre isn't ruled out.", "The remaining notes are on the crystal's structure and ground state.", "In our tests on compounds of Rh, Ir, Pd, Pt or Au with oxygen or a halogen, so narrow a gap in r²SCAN was typically 45 to 65% narrower than HSE06's, which may itself be too wide."], "on_the_method": {"known_error": "Twenty donors' levels were 0.13 eV from measured ones on average, but the eight deeper than 0.1 eV were 0.3 off and the worst 1.2."}}, "run_times": {"this_property": ["Our DFT code, r²SCAN single point (26 atoms, 30 k-points): 15 s on 4 vCPUs (Intel Xeon).", "Our DFT code, HSE06 single point with band energies (26 atoms, 45 k-points, bands at 3 k-points): 7.9 min on 16 vCPUs (Intel Xeon).", "Our DFT code, r²SCAN single point with band energies (26 atoms, 60 k-points, bands at 4 k-points): 13 s on 16 vCPUs (Intel Xeon).", "Our DFT code, r²SCAN DFPT Γ-point phonons, permittivity and Born charges with their ground state (26 atoms, 60 k-points, further k-points of its own for the field's response): 5.2 min on 16 vCPUs (Intel Xeon).", "pydefect, finite-size charge corrections, 16 runs: 2 to 4 s each on 4 vCPUs (AMD EPYC), summing to 41 s.", "Its runs, timed or not, include those on the perfect crystal, and the semilocal search for the defect's structures."]}}